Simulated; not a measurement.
{"formula": "HfTeO5", "space_group": "C2/c", "property": "band gap under pressure", "method": {"name": "r²SCAN, from cells of slightly less and more volume with the shape and atoms relaxed, at 0 K", "program": "dft", "known_error": "In our tests of r²SCAN on nine mostly stiff crystals without moments, the gap's dE/d ln V was on average 1.0 eV from the measured one and its dE/dP 7 meV per GPa, though a soft crystal's error per GPa can be many times that."}, "notes": ["The slopes leave out spin–orbit coupling, which can change them.", "The remaining notes are on the crystal's structure and ground state.", "The gap in r²SCAN is typically 20 to 30% too narrow, by our tests."], "values": {"gap_slope_with_pressure_meV_per_GPa": 49.1, "gap_slope_with_log_volume_eV": -10.3, "least_direct_gap_slope_with_log_volume_eV": -11.3, "hydrostatic_bulk_modulus_GPa": 209}, "structure": {"cell": {"a": 8.514, "b": 6.193, "c": 7.339, "beta": 115.41}, "sites": [["Hf", "4e", 0, 0.4636, 0.25], ["Te", "4a", 0, 0, 0], ["O", "4e", 0, 0.1047, 0.25], ["O", "8f", 0.0122, 0.3045, 0.966], ["O", "8f", 0.2409, 0.023, 0.6256]], "relaxed_in": "r²SCAN", "starting_structure": "a calculated one from the Alexandria database"}, "ground_state": {"method": "r²SCAN", "program": "dft", "energy_above_hull_meV_per_atom": 0, "band_gap_eV": 2.75, "band_gap_with_spin_orbit_eV": 2.76, "magnetic_order": "none"}, "notes_on_the_results": {"notes": ["With 2% less and more volume (steps of 0.02 in ln V), and the shape and atoms relaxed, the pressure changes by +4.36 and −4.00 GPa, which is a bulk modulus of 209 GPa. Each 1% of volume changes a by 0.30%, b by 0.33% and c by 0.40%, and the angles too.", "The r²SCAN gap changes by +209 meV when squeezed and by −202 meV when stretched, so dE/d ln V is −10.27 eV and dE/dP is 49.1 meV per GPa.", "The least direct gap changes by +229 meV when squeezed and by −222 meV when stretched, so its dE/d ln V is −11.26 eV and its dE/dP is 53.9 meV per GPa."]}, "run_times": {"this_property": ["r²SCAN relaxation in a fixed cell, 7 runs (14 atoms, 245 k-points): from 11 s (1 step) to 20 s (4 steps) on 16 vCPUs (AMD EPYC), summing to 2.0 min.", "r²SCAN single point with band energies, 3 runs (14 atoms, bands at 43 k-points): from 19 s (60 k-points) to 21 s (63 k-points) on 4 vCPUs (AMD EPYC), summing to 60 s.", "Together these used 36 vCPU-minutes."]}}